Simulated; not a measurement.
{"formula": "LiB(OH)4", "space_group": "Pbca", "property": "band gap under pressure", "method": {"name": "r²SCAN, from cells of slightly less and more volume with the shape and atoms relaxed, at 0 K", "program": "dft", "known_error": "In our tests of r²SCAN on nine mostly stiff crystals without moments, the gap's dE/d ln V was on average 1.0 eV from the measured one and its dE/dP 7 meV per GPa, though a soft crystal's error per GPa can be many times that."}, "notes": ["The remaining notes are on the crystal's structure and ground state.", "The gap in r²SCAN is typically 20 to 30% too narrow, by our tests."], "structure": {"cell": {"a": 7.851, "b": 8.479, "c": 9.143}, "sites": [["Li", "8c", 0.1295, 0.1259, 0.1982], ["H", "8c", -0.0128, 0.6141, 0.7551], ["H", "8c", 0.0797, 0.2157, 0.9264], ["H", "8c", 0.1048, 0.5343, 0.0871], ["H", "8c", 0.139, 0.6077, 0.4658], ["B", "8c", 0.1716, 0.6622, 0.9076], ["O", "8c", 0.0667, 0.6921, 0.429], ["O", "8c", 0.0738, 0.5578, 0.8123], ["O", "8c", 0.162, 0.2079, 0.8455], ["O", "8c", 0.2085, 0.5797, 0.0458]], "relaxed_in": "r²SCAN", "starting_structure": "a measured one from the Crystallography Open Database"}, "values": {"gap_slope_with_pressure_meV_per_GPa": 125, "gap_slope_with_log_volume_eV": -5.05, "least_direct_gap_slope_with_log_volume_eV": -5.05, "hydrostatic_bulk_modulus_GPa": 40.4}, "ground_state": {"method": "r²SCAN", "program": "dft", "energy_above_hull_meV_per_atom": 0, "band_gap_eV": 6.24, "magnetic_order": "none"}, "notes_on_the_results": {"notes": ["With 2% less and more volume (steps of 0.02 in ln V), and the shape and atoms relaxed, the pressure changes by +0.86 and −0.76 GPa, which is a bulk modulus of 40.4 GPa. Each 1% of volume changes a by 0.25%, b by 0.49% and c by 0.26%.", "The r²SCAN gap changes by +102 meV when squeezed and by −100 meV when stretched, so dE/d ln V is −5.05 eV and dE/dP is 124.9 meV per GPa.", "The gap stays direct, so the least direct gap has nearly the same slope."]}, "run_times": {"this_property": ["r²SCAN relaxation in a fixed cell, 6 runs (80 atoms, 72 k-points): from 19 s (2 steps) to 68 s (6 steps) on 16 vCPUs, summing to 4.4 min.", "r²SCAN single point with band energies, 3 runs (80 atoms, 3×3×3 k-mesh, bands at 33 k-points): 15 to 31 s each on 16 vCPUs, summing to 70 s.", "Together these used 89 vCPU-minutes."]}}